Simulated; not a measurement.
{"formula": "SrRh2(P2O7)2", "space_group": "P-1", "property": "dielectric response", "method": {"name": "r²SCAN perturbation theory, at 0 K", "program": "dft", "known_error": "In our tests against measurements, in r²SCAN, electronic permittivities under 5, in transition metals' compounds, were typically 10% off (4 crystals), and static ones under 20 were 4% off (85, mostly measured at room temperature)."}, "notes": ["The indices and the reflectance, at normal incidence, hold well below the gap and above the vibrations, and the polarisability is by Clausius and Mossotti's relation. A single permittivity is a mean over directions, and the single index and the reflectance follow from the mean electronic permittivity. The principal indices are listed lowest first, and the birefringence is their spread.", "Tensors have x along a and y in the plane of a and b, and a Born tensor is that of the atom at its site's listed position, with a row for each direction of the field. An element's sites are numbered in the structure's order.", "The listed frequencies are harmonic, at Γ and transverse, with each degenerate set given once. Stability away from Γ wasn't calculated.", "The remaining notes are on the crystal's structure and ground state.", "In our tests on compounds of Rh, Ir, Pd, Pt or Au with oxygen or a halogen, the gap in r²SCAN was typically 30 to 50% narrower than HSE06's, which may itself be too wide."], "values": {"static_permittivity": 7.96, "electronic_permittivity": 3.65, "ionic_permittivity": 4.31, "refractive_index": 1.91, "principal_refractive_indices": [1.842, 1.906, 1.977], "birefringence": 0.134, "reflectance_below_the_gap": 0.098, "electronic_polarisability_Å3_per_formula_unit": 28.2, "static_permittivity_tensor": [[9.31, -0.18, 0.18], [-0.18, 6.89, 0.42], [0.18, 0.42, 7.67]], "electronic_permittivity_tensor": [[3.75, -0.23, 0.01], [-0.23, 3.56, 0.04], [0.01, 0.04, 3.63]], "born_charges_e": [{"site": "Sr", "mean": 2.61, "tensor": [[2.06, 0.2, 0.1], [-0.01, 3.12, 0], [-0.02, -0.1, 2.66]]}, {"site": "Rh1", "mean": 3.06, "tensor": [[3.08, -0.11, 0.05], [0.01, 3.04, 0.26], [0.19, -0.04, 3.07]]}, {"site": "Rh2", "mean": 2.69, "tensor": [[3.18, -0.28, 0.21], [-0.05, 2.15, 0.09], [-0.18, 0.49, 2.73]]}, {"site": "P1", "mean": 4.21, "tensor": [[4.36, -0.37, -0.61], [0.09, 4.53, -0.28], [0.6, -0.84, 3.76]]}, {"site": "P2", "mean": 4.11, "tensor": [[4.52, -0.23, 0.49], [-0.2, 3.86, 1.11], [-0.48, 0.85, 3.95]]}, {"site": "O1", "mean": -1.75, "tensor": [[-2.05, -0.33, 1.0], [-0.37, -1.46, 0.19], [0.73, 0.14, -1.75]]}, {"site": "O2", "mean": -1.87, "tensor": [[-1.01, 0.59, -0.21], [0.33, -2.75, 1.0], [-0.29, 1.49, -1.84]]}, {"site": "O3", "mean": -1.8, "tensor": [[-2.32, 0.97, 0.25], [1.03, -1.53, -0.4], [0.68, -0.56, -1.56]]}, {"site": "O4", "mean": -1.91, "tensor": [[-1.46, -0.81, -0.12], [-0.88, -2.97, -0.43], [-0.26, -0.6, -1.3]]}, {"site": "O5", "mean": -1.72, "tensor": [[-2.63, 0.53, -0.63], [0.55, -1.03, 0.38], [-1.1, 0.41, -1.5]]}, {"site": "O6", "mean": -1.64, "tensor": [[-2.13, -0.52, -1.1], [-0.84, -1.19, -0.83], [-0.7, -0.39, -1.6]]}, {"site": "O7", "mean": -1.82, "tensor": [[-1.44, 0.27, 0.74], [0.31, -1.63, -0.91], [0.83, -0.68, -2.39]]}], "infrared_active_frequencies_cm-1": [59, 93, 124, 137, 185, 196, 208, 225, 232, 247, 270, 288, 335, 352, 374, 398, 408, 442, 485, 501, 527, 549, 574, 604, 639, 739, 921, 962, 994, 1014, 1067, 1109, 1138], "permittivity_that_each_adds": [1.09, 0.72, 0.18, 0.02, 0.08, 0.0, 0.01, 0.06, 0.02, 0.02, 0.05, 0.15, 0.06, 0.1, 0.18, 0.04, 0.01, 0.06, 0.0, 0.09, 0.08, 0.12, 0.01, 0.06, 0.11, 0.03, 0.08, 0.32, 0.09, 0.11, 0.11, 0.14, 0.09], "other_optical_frequencies_cm-1": [106, 128, 143, 179, 196, 258, 263, 311, 337, 384, 395, 421, 474, 480, 519, 529, 580, 591, 621, 761, 950, 1004, 1028, 1058, 1112, 1168, 1214], "highest_polar_longitudinal_frequency_cm-1": 1232}, "structure": {"cell": {"a": 4.785, "b": 7.136, "c": 7.758, "alpha": 91.18, "beta": 91.66, "gamma": 107.78}, "sites": [["Sr", "1a", 0, 0, 0], ["Rh", "1b", 0, 0, 0.5], ["Rh", "1e", 0.5, 0.5, 0], ["P", "2i", 0.0507, 0.6309, 0.7617], ["P", "2i", 0.3784, 0.7593, 0.3073], ["O", "2i", 0.0892, 0.3522, 0.0646], ["O", "2i", 0.1043, 0.8272, 0.677], ["O", "2i", 0.1759, 0.8901, 0.2968], ["O", "2i", 0.1789, 0.5404, 0.3488], ["O", "2i", 0.3377, 0.5852, 0.7839], ["O", "2i", 0.3969, 0.1974, 0.5471], ["O", "2i", 0.4986, 0.758, 0.124]], "relaxed_in": "r²SCAN", "starting_structure": "a guess, made by putting other elements into another crystal's structure, and relaxing or resizing it with learned potentials"}, "ground_state": {"method": "r²SCAN", "program": "dft", "energy_above_hull_meV_per_atom": 0, "magnetic_order": "none"}, "notes_on_the_results": {"notes": ["Of the 4.31 that the ions add to the mean permittivity, 1.09 comes from the vibration at 59 cm⁻¹ (kinetic energy 84% Sr) and 0.72 from that at 93 cm⁻¹ (75% Sr and 15% O). The polar vibrations' mean frequency, weighted by what each adds and taken over inverse squares, is 100 cm⁻¹.", "The lowest optical vibration's kinetic energy is 84% Sr, and the highest one's 63% O and 37% P.", "The structure's symmetry forbids piezoelectricity."]}, "run_times": {"this_property": ["r²SCAN DFPT Γ-point phonons, permittivity and Born charges with their ground state (21 atoms, 60 k-points, further k-points of its own for the field's response): 2.7 min on 16 vCPUs (Intel Xeon)."]}}